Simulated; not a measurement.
{"formula": "YbCd3O4", "space_group": "Cmmm", "property": "plasma frequency and Fermi velocity", "method": {"name": "r²SCAN", "program": "The DFT code and BoltzTraP2 26.3.1", "known_error": "In our tests on 28 metals, its plasma frequencies missed the measured ones by 13% in the median and were mostly too high, most of all in the magnets Fe and FeSn, at 1.7 and 2.6 times the measured."}, "notes": ["BoltzTraP2 interpolated the bands from 844 irreducible k-points. The sums over the Fermi surface are at 300 K, without spin–orbit coupling. The plasma frequency is Drude's, unscreened. All electrons are taken to have one mean free path λ, which isn't calculated. Correlations that make electrons heavier are left out.", "These are the figures of the magnetic order that is given, and can change much with that order.", "The remaining notes are on the crystal's structure and ground state.", "r²SCAN binds trivalent Yb too weakly, by about 0.6 eV for each Yb atom beyond its usual error, and divalent YbCl₂ by 0.4, in our tests against measurement. It also puts Yb's filled 4f levels too high, which narrows the gap of a compound of divalent Yb or closes it.", "r²SCAN can give a metal moments that are too large, or that the real one lacks, and can choose the wrong order."], "caution": "The crystal's structure or ground state is in some doubt; see the notes after the results.", "structure": {"cell": {"a": 6.705, "b": 9.497, "c": 3.388}, "sites": [["Yb", "2a", 0, 0, 0], ["Cd", "2b", 0.5, 0, 0], ["Cd", "4f", 0.25, 0.25, 0.5], ["O", "4h", 0.2407, 0, 0.5], ["O", "4i", 0, 0.2495, 0]], "relaxed_in": "r²SCAN", "starting_structure": "a calculated one from the Open Quantum Materials Database"}, "values": {"plasma_frequency_eV": 2.34, "rms_fermi_velocity_1e5_m_per_s": 2.05, "resistivity_times_mean_free_path_1e-16_ohm_m2": 45.0, "lowest_plasma_frequency_eV": 2.18, "highest_plasma_frequency_eV": 2.42, "resistivity_times_mean_free_path_along_best_axis_1e-16_ohm_m2": 40.8, "resistivity_times_mean_free_path_along_worst_axis_1e-16_ohm_m2": 48.6, "spin_polarisation_of_current_percent": 49}, "ground_state": {"method": "r²SCAN", "program": "dft", "energy_above_hull_meV_per_atom": 83, "magnetic_order": "ferromagnetic", "kind_of_order_is_decided_in_this_method": false}, "notes_on_the_results": {"notes": ["The plasma frequency is 2.42 eV along a, 2.41 along b and 2.18 along c, with a root mean square of 2.34.", "The resistivity times λ is 40.8 × 10⁻¹⁶ Ω m² along c, 46.4 along a and 48.6 along b, with a harmonic mean of 45.0.", "The mean plasma frequency is 2.02 eV for the majority spin and 1.19 eV for the minority spin, which add in squares. In these sums the two spins have 0.03 and 0.64 states per eV and atom, with root-mean-square velocities of 8.53 and 1.06 × 10⁵ m/s. With one relaxation time, the current's spin polarisation is 49%, in favour of the majority spin.", "The remaining notes are on the crystal's structure and ground state.", "The magnetic order is undecided, since the lowest states are too close to rank with confidence.", "With an open 4f shell on Yb, the crystal may really have a gap: in our tests r²SCAN left none in NaYbS₂, to which HSE06 gave 2.2 eV."]}, "run_times": {"this_property": ["r²SCAN single point with band energies, 5 runs (8 atoms, 864 k-points, spin-polarised): from 13 s (bands at 336 k-points) to 41 s (bands at 844 k-points) on 16 vCPUs (Intel Xeon), summing to 2.0 min.", "BoltzTraP2, band interpolation and Boltzmann transport, 3 runs (8 atoms, 7 bands): from 10 s (336 irreducible k-points) to 14 s (126 irreducible k-points) on 4 vCPUs (AMD EPYC), summing to 36 s.", "Together these used 35 vCPU-minutes."]}}